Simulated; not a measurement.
{"formula": "Ga3AlP4", "space_group": "I-42m", "property": "a calculation that gave no result", "of": {"calculation": "a search for hops corrected by DFT", "settings": {"ion": "P", "by": "vacancy", "directions": 1}}, "method": {"name": "a search for hops corrected by DFT, for the crystal as relaxed in r²SCAN", "program": "UPET 0.3.1, and the DFT code"}, "notes": ["The remaining notes are on the crystal's structure and ground state.", "The gap in r²SCAN is typically 20 to 30% too narrow, by our tests."], "structure": {"cell": {"a": 5.459, "c": 10.918}, "sites": [["Ga", "2a", 0, 0, 0], ["Ga", "4d", 0, 0.5, 0.25], ["Al", "2b", 0, 0, 0.5], ["P", "8i", 0.2503, 0.2503, 0.375]], "relaxed_in": "r²SCAN", "starting_structure": "a calculated one from the Alexandria database"}, "ground_state": {"method": "r²SCAN", "program": "dft", "energy_above_hull_meV_per_atom": 3, "magnetic_order": "none"}, "notes_on_the_results": {"notes": ["No barrier is given for P by vacancies, since DFT didn't settle the saddle in 10 steps from the learned potential's structure. The search ran in the learned potential PET-OMat, in a supercell of 64 atoms that repeats every 10.9 Å, with the crystal's lattice held. The vacancy is made by removing P³⁻, against a uniform background charge. A real vacancy may take a lower charge than that. Energies are counted from the vacancy's lowest form, and the potential's values, with the same correction for the cell's size, are in brackets. Those values and all of the potential's other figures below come from structures that the potential relaxed and DFT didn't. The hop calculated in r²SCAN is one of 3.86 Å along ⟨110⟩, with its saddle at 2.37 eV (2.53). DFT's steps broke off before they had settled the saddle at 2.37 eV, so that energy is only the last step's, and is no result. The potential's own energies, on structures that it relaxed and DFT didn't, give 2.53 eV. Taken as they stand, DFT's give a path along ⟨110⟩ at 2.37 eV, which includes 0.00 eV for the cell's size, from structures that the potential relaxed and DFT didn't. That figure comes from a run that broke down, so it is no result. Within one search, any second potential only recalculates the energies, with no atom moved, and its figures aren't given here."]}, "run_times": {"this_calculation": ["The learned potential PET-MAD, relaxations and nudged elastic bands for a vacancy's hops, then single points of the smaller cell in PET-OMat (63 atoms, at least 7 paths, minima and saddles relaxed again with 319 atoms): 36 min on 16 vCPUs (AMD EPYC).", "The learned potential PET-OMat, relaxations and nudged elastic bands for a vacancy's hops, then single points of the smaller cell in PET-MAD (63 atoms, at least 5 paths, minima and saddles relaxed again with 319 atoms): 8.6 min on 16 vCPUs (AMD EPYC).", "The learned potential PET-OMat, finite-difference Hessian to precondition DFT's steps, 2 runs (63 atoms): 30 to 31 s each on 4 vCPUs (AMD EPYC).", "r²SCAN single point, 20 runs (63 atoms, 1 k-point, charged cell): 18 to 27 s each on 4 vCPUs (AMD EPYC), summing to 7.1 min.", "Together these used 13 vCPU-hours."]}}